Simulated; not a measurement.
{"material": "amorphous Al₅₄Zr₂₄Sc₂₂ oxynitride with 23% N", "family": "amorphous high-κ oxides", "design": {"base": "Al", "second": "Sc", "second_percent": 22, "third": "Zr", "third_percent": 24, "fourth": null, "fourth_percent": 0, "nitrogen": 23}, "nominal_atomic_percent": {"Al": 22.01, "N": 13.62, "O": 45.61, "Sc": 8.97, "Zr": 9.78}, "method": "One cell of this glass, which learned potentials quenched from the melt and DFT then relaxed. One cell's values scatter about the glass's. Springs kept the hot anions from pairing. So fast a quench leaves more disorder than a real glass has, and the composition may really crystallise or unmix. VASP then calculated the cells in r²SCAN+rVV10 at one k-point, without spin. A cell counts as relaxed if no force is over 0.15 eV/Å. A learned potential proposes how the ions follow a strain or a field, and directions in which it slides are pinned. That can leave one cell's modulus a fifth too high. The moduli are Voigt's averages, an upper bound. Neighbours are counted within 1.32 times the cation's usual distance to its three nearest anions, and their means are over the cations. The mean bond length averages each kind of bond's median. The formation energy is from the elements' crystals and molecules, whose runs had their own cutoff and k-meshes, with no correction. The electrons' responses are plain r²SCAN's. The spectrum is of independent electrons on a finer mesh, with the empty bands raised by HSE06's shift. Tauc's line is fitted where α is 30,000 to 200,000 per cm, and no gap is given where it ends well below the cells' lowest transitions. The index is at 633 nm, from ε∞ in a finite field, with that spectrum's dispersion.", "check_against_measurements": {"summary": "Against measurements on dense films and bulk glasses of oxides and oxynitrides, this method's mean error, and its root-mean-square error in a change, were: density 1% low and 5% (45 cases); Young's modulus 18% low and 21% (29 cases); index 1% high and 3% (34 cases); dielectric constant κ 3% low and 37% (76 cases); Tauc gap 13% low and 23% (31 cases, and 1 with no value). Over amorphous materials of all sorts, they were 1% high and 2% for 50 bond lengths, and 1% high and 13% for 53 coordination numbers. No formation energy or thermal conductivity was compared.", "properties": {"density": {"bar": "met", "least_change_taken_as_resolved": "12%"}, "Young's modulus": {"bar": "missed, with an error in a change of 21% (23% among films), against a bar of 11% and 64% for predicting no change", "least_change_taken_as_resolved": "26%"}, "refractive index": {"bar": "missed, with an error in a change of 4.1% among films, against a bar of 3.5% and 19% for predicting no change", "least_change_taken_as_resolved": "7%"}, "dielectric constant κ": {"bar": "missed, with an error in a change of 37% (45% among films), against a bar of 15% and 90% for predicting no change", "least_change_taken_as_resolved": "57%"}, "Tauc gap": {"bar": "missed, with an error in a change of 23%, against a bar of 9% and 39% for predicting no change", "least_change_taken_as_resolved": "26%"}, "mean bond length": {"bar": "missed, with an error in a change of 2.7% among films, against a bar of 2% and 22% for predicting no change", "least_change_taken_as_resolved": "4%"}, "mean coordination number": {"bar": "missed, with an error in a change of 13% (15% among films), against a bar of 10% and 69% for predicting no change", "least_change_taken_as_resolved": "17%"}}}, "atoms_in_the_cell": {"Al": 22, "N": 14, "O": 47, "Sc": 10, "Zr": 10}, "density_g_per_cm3": 4.156, "youngs_modulus_gpa": 160.066, "mean_coordination": 5.381, "mean_bond_length_angstrom": 2.022, "formation_energy_ev_per_atom": -2.985, "static_dielectric_constant": 19.212, "refractive_index": 2.11, "tauc_gap_ev": 3.918, "bulk_modulus_gpa": 134.562, "shear_modulus_gpa": 61.481, "electronic_dielectric_constant": 4.277, "hse06_gap_between_levels_at_gamma_ev": 3.979, "failures": [], "structure_from_the_learned_potential": {"cubic_cell_side_angstrom": 10.507, "positions_angstrom": {"Al": [[9.713, 9.049, 8.33], [3.305, 5.299, 3.865], [8.241, 10.299, 2.323], [2.803, 9.682, 7.703], [3.723, 2.448, 5.281], [7.282, 5.335, 1.148], [2.342, 7.193, 6.002], [7.207, 5.657, 4.253], [0.683, 7.964, 3.505], [10.147, 6.769, 6.294], [5.543, 0.596, 8.539], [5.025, 8.348, 7.837], [6.191, 7.947, 2.008], [5.172, 7.609, 4.783], [4.005, 8.799, 10.505], [7.144, 9.515, 10.077], [0.485, 10.484, 2.757], [1.556, 4.75, 1.245], [6.289, 2.92, 6.304], [2.914, 7.336, 2.241], [1.673, 10.176, 5.187], [4.153, 3.392, 2.33]], "N": [[0.342, 8.414, 9.648], [2.028, 8.953, 2.605], [0.128, 9.535, 4.264], [9.904, 10.167, 1.329], [7.534, 8.937, 1.28], [1.923, 8.94, 6.386], [3.218, 3.94, 0.786], [7.142, 0.75, 9.584], [1.845, 5.865, 2.699], [0.264, 3.7, 2.113], [9.844, 1.5, 3.436], [7.682, 1.56, 1.909], [3.305, 7.068, 0.447], [7.663, 10.445, 4.227]], "O": [[3.81, 7.056, 3.793], [4.466, 10.216, 7.347], [6.491, 8.801, 6.696], [8.597, 6.01, 0.16], [0.828, 5.357, 10.183], [3.017, 5.458, 5.677], [4.683, 1.776, 1.798], [6.529, 7.296, 3.594], [6.008, 6.556, 0.95], [3.044, 3.328, 3.784], [3.463, 5.446, 8.577], [4.81, 9.388, 4.291], [7.329, 3.667, 7.589], [6.173, 4.149, 0.383], [3.337, 8.388, 8.785], [4.181, 7.534, 6.394], [2.959, 0.8, 4.593], [1.989, 0.347, 8.66], [9.147, 5.851, 7.637], [7.236, 3.869, 4.96], [6.222, 6.216, 5.711], [8.639, 3.037, 10.202], [4.643, 3.546, 6.479], [8.818, 6.048, 5.159], [8.592, 1.921, 5.941], [5.827, 6.737, 8.349], [8.002, 5.037, 2.729], [0.712, 1.671, 10.309], [1.782, 1.152, 2.324], [0.619, 1.013, 5.786], [0.8, 6.904, 4.919], [9.38, 8.363, 6.706], [4.902, 4.762, 3.102], [8.219, 8.478, 9.132], [9.973, 7.272, 2.413], [1.204, 6.371, 7.323], [2.136, 2.796, 6.11], [4.714, 1.791, 9.523], [3.114, 10.349, 0.419], [5.485, 9.251, 9.478], [4.753, 8.936, 1.685], [9.642, 0.265, 7.855], [6.433, 1.288, 7.149], [10.481, 4.046, 4.928], [5.47, 1.856, 4.851], [10.113, 3.326, 7.855], [2.262, 3.007, 8.677]], "Sc": [[1.087, 10.163, 0.015], [10.184, 5.349, 3.339], [7.512, 7.116, 7.262], [1.827, 6.934, 9.294], [0.911, 1.745, 7.709], [9.57, 4.727, 9.37], [8.909, 4.135, 6.3], [4.794, 5.541, 6.952], [2.095, 4.422, 7.299], [8.276, 1.915, 8.239]], "Zr": [[5.973, 10.435, 5.468], [4.476, 5.48, 10.397], [2.869, 2.073, 10.287], [7.926, 2.126, 3.901], [3.551, 10.412, 2.637], [9.355, 10.436, 5.6], [6.424, 2.136, 0.434], [9.8, 2.129, 1.215], [1.024, 2.55, 4.13], [9.352, 7.912, 0.618]]}}, "structure_relaxed_by_dft": {"cubic_cell_side_angstrom": 10.508, "positions_angstrom": {"Al": [[9.711, 9.058, 8.323], [3.322, 5.286, 3.861], [8.216, 10.289, 2.322], [2.788, 9.694, 7.714], [3.741, 2.435, 5.265], [7.276, 5.326, 1.143], [2.348, 7.194, 5.996], [7.234, 5.675, 4.257], [0.694, 7.978, 3.504], [10.147, 6.775, 6.281], [5.55, 0.58, 8.539], [5.005, 8.353, 7.838], [6.187, 7.945, 2.015], [5.195, 7.604, 4.796], [4.0, 8.811, 10.504], [7.143, 9.512, 10.072], [0.463, 10.504, 2.767], [1.562, 4.75, 1.24], [6.294, 2.91, 6.295], [2.928, 7.33, 2.256], [1.681, 10.173, 5.19], [4.148, 3.379, 2.313]], "N": [[0.336, 8.41, 9.642], [2.049, 8.947, 2.632], [0.134, 9.545, 4.267], [9.894, 10.166, 1.332], [7.533, 8.925, 1.267], [1.911, 8.934, 6.4], [3.222, 3.945, 0.768], [7.153, 0.746, 9.582], [1.864, 5.852, 2.704], [0.269, 3.711, 2.113], [9.836, 1.527, 3.425], [7.65, 1.553, 1.922], [3.304, 7.07, 0.447], [7.676, 10.432, 4.235]], "O": [[3.851, 7.035, 3.788], [4.459, 10.208, 7.357], [6.482, 8.8, 6.705], [8.575, 6.011, 0.142], [0.818, 5.373, 10.19], [3.034, 5.454, 5.665], [4.662, 1.76, 1.792], [6.557, 7.305, 3.603], [6.004, 6.553, 0.97], [3.053, 3.32, 3.781], [3.465, 5.451, 8.556], [4.824, 9.374, 4.29], [7.304, 3.679, 7.583], [6.165, 4.152, 0.374], [3.327, 8.399, 8.792], [4.188, 7.518, 6.399], [3.007, 0.782, 4.637], [1.974, 0.375, 8.649], [9.146, 5.858, 7.624], [7.241, 3.883, 4.961], [6.256, 6.228, 5.727], [8.614, 3.048, 10.206], [4.64, 3.534, 6.472], [8.85, 6.041, 5.127], [8.571, 1.922, 5.944], [5.807, 6.743, 8.377], [8.004, 5.033, 2.724], [0.728, 1.675, 10.361], [1.785, 1.144, 2.402], [0.61, 1.013, 5.762], [0.81, 6.915, 4.915], [9.373, 8.366, 6.701], [4.913, 4.735, 3.098], [8.206, 8.48, 9.104], [9.983, 7.271, 2.42], [1.203, 6.36, 7.309], [2.15, 2.781, 6.106], [4.71, 1.78, 9.507], [3.09, 10.35, 0.423], [5.482, 9.258, 9.476], [4.763, 8.946, 1.675], [9.637, 0.272, 7.854], [6.426, 1.28, 7.146], [10.5, 4.055, 4.954], [5.509, 1.866, 4.84], [10.065, 3.305, 7.858], [2.211, 3.036, 8.673]], "Sc": [[1.067, 10.17, 0.009], [10.195, 5.353, 3.355], [7.512, 7.148, 7.341], [1.828, 6.921, 9.277], [0.899, 1.76, 7.671], [9.56, 4.726, 9.373], [8.902, 4.15, 6.297], [4.819, 5.528, 6.949], [2.114, 4.424, 7.269], [8.267, 1.92, 8.223]], "Zr": [[5.975, 10.43, 5.468], [4.49, 5.497, 10.38], [2.868, 2.078, 10.259], [7.91, 2.133, 3.91], [3.556, 10.408, 2.645], [9.344, 10.408, 5.599], [6.429, 2.134, 0.43], [9.789, 2.149, 1.227], [1.027, 2.556, 4.136], [9.356, 7.905, 0.628]]}}, "run_times": ["melt and quench on the learned potential PET-MAD-S 1.6 (with VASP's single points, to correct its pressure), 6 runs (98 to 103 atoms): 2,835 to 4,000 s each on 4 vCPUs (Intel Xeon).", "r²SCAN+rVV10 relaxation in VASP, 6 runs (98 to 103 atoms): 400 to 2,243 s each on 16 vCPUs (AMD EPYC, Intel Xeon).", "r²SCAN response to a field in VASP, 4 runs (103 atoms): 1,353 to 2,244 s each on 16 vCPUs (AMD EPYC).", "r²SCAN+rVV10 force constants in VASP, 4 runs (103 atoms): 620 to 934 s each on 16 vCPUs (AMD EPYC, Intel Xeon).", "r²SCAN+rVV10 elastic constants in VASP, 6 runs (98 to 103 atoms): 667 to 1,349 s each on 16 vCPUs (AMD EPYC, Intel Xeon).", "HSE06 levels in VASP, 4 runs (103 atoms): 118 to 332 s each on 16 vCPUs (AMD EPYC, Intel Xeon).", "r²SCAN optical spectrum in VASP, 4 runs (103 atoms): 766 to 1,036 s each on 16 vCPUs (AMD EPYC)."]}